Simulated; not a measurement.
{"formula": "HfVAl", "space_group": "Cmcm", "property": "magnetic ground state among collinear orders", "method": {"name": "r²SCAN", "program": "dft", "known_error": "On metals of V to Ni other than oxides and halides in our tests, it told rightly whether a magnet has a net moment or is an antiferromagnet in 82 of 96, made strong magnets' net moments 14% too large on average, and gave moments to 13 of 22 that have no magnetic order. Its competing phases and elements may have used any of our builds. Put on one zero, their energies agreed within 0.13 meV per atom in nine of ten, but about one magnetic run in fifty ended in another state."}, "notes": ["The moments are spins alone, and a site's is that within a sphere whose radius is about 0.4 of its atom's shortest bond.", "The values with spin–orbit coupling rest on a further run, with no atom moved and the spins started along c. All the others leave it out.", "Plain r²SCAN's moments in the antiferromagnetic metals that we tested were about right where the measured ones are large, but 1 to 2 μB too high where those are about 2 μB or less. Plain r²SCAN also gives moments, small or large, to many metals that have no magnetic order."], "caution": "Some of these results are doubtful; see the notes after them.", "structure": {"cell": {"a": 3.277, "b": 13.912, "c": 4.522}, "sites": [["Hf", "4c", 0, 0.0768, 0.25], ["V", "4c", 0, 0.7384, 0.25], ["Al", "4c", 0, 0.3868, 0.25]], "relaxed_in": "r²SCAN", "starting_structure": "a calculated one from the Alexandria database"}, "values": {"magnetic_order": "antiferromagnetic", "kind_of_order_is_decided_in_this_method": true, "net_moment_μB_per_formula_unit": 0.0, "site_moments_μB": {"V": [1.49, -1.49]}, "with_spin_orbit": {"sizes_of_spin_moments_μB": {"V": 1.49}}, "without_it_on_the_same_k_points": {"sizes_of_spin_moments_μB": {"V": 1.49}}, "list_of_orders": [{"order": "the ground state's order (spins opposed in all of the V–V pairs at 2.81 Å, none at 3.28 Å, all at 6.99 Å and none at 7.01 Å)", "energy_meV_per_magnetic_atom": -119}, {"order": "spins opposed in all of the V–V pairs at 2.81 Å, none at 3.28 Å, all at 6.99 Å and all at 7.01 Å", "energy_meV_per_magnetic_atom": -88}, {"order": "spins opposed in half of the V–V pairs at 2.81 Å, none at 3.28 Å, half at 6.99 Å and half at 7.01 Å (1.2 μB on V)", "energy_meV_per_magnetic_atom": -46}, {"order": "spins opposed in half of the V–V pairs at 2.81 Å, all at 3.28 Å, half at 6.99 Å and half at 7.01 Å (1.2 μB on V)", "energy_meV_per_magnetic_atom": -16.4}, {"order": "parallel spins (0.6 μB on V)", "energy_meV_per_magnetic_atom": 0}]}, "ground_state": {"method": "r²SCAN", "program": "dft", "energy_above_hull_meV_per_atom": 71}, "notes_on_the_results": {"notes": ["By their coarse meshes of k-points, the list's energies can be several meV off.", "The crystal's relaxation began in space group C2/m with 6 atoms in the primitive cell, and ended within 0.03 Å of the higher symmetry of space group Cmcm.", "Another structure of this formula, one built by analogy with a form of HfMnAl, in space group Amm2, lies 36 meV per atom below the crystal.", "Spins are opposed in all of the V–V pairs at 2.81 Å and in none at 3.28 Å. The spins form alternating (011) layers, 2.2 Å apart.", "This is the lowest state found from 18 collinear starts. The list's distances and energies, per V, are from rougher runs with fewer k-points, on one structure close to the final one. With the two compared states relaxed and with the full k-points, this state lies 106 meV per V below parallel spins. The list leaves out further states, from −12.5 up."]}}